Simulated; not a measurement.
{"formula": "CaMgP", "space_group": "I4/mmm", "property": "Bader charges", "method": {"name": "r²SCAN, with Bader's analysis of the density", "program": "our DFT code", "known_error": "In our tests on over 100 crystals, our DFT code's and VASP's mean charges of an element differed by 0.01 e in the median, and by about 0.3 e at most, in perchlorates, where our DFT code's match a calculation with all the electrons."}, "notes": ["A Bader charge is not an oxidation state: in a salt it's usually smaller, and in an alloy it also counts how the atoms share the space.", "Our own script averages the atoms' charges, and gives any maximum of the density on a bond between two like atoms of a non-metal or metalloid to those atoms.", "Electrons between the atoms, as in an electride, count as an atom's unless the density has a maximum there."], "caution": "The crystal's structure or ground state is in some doubt; see the notes after the results.", "values": {"mean_charges_e": {"Ca": 1.37, "Mg": 1.5, "P": -2.35}, "mean_basin_volumes_Å3": {"Ca": 14.3, "Mg": 6.9, "P": 37.7}, "electrons_outside_the_atoms_per_formula_unit": 0.53}, "structure": {"cell": {"a": 4.127, "c": 14.946}, "sites": [["Ca", "4e", 0, 0, 0.1721], ["Mg", "4c", 0, 0.5, 0], ["P", "4e", 0, 0, 0.3714]], "relaxed_in": "r²SCAN", "starting_structure": "a calculated one from the Alexandria database"}, "ground_state": {"method": "r²SCAN", "program": "our DFT code", "energy_above_hull_meV_per_atom": 52, "magnetic_order": "none"}, "notes_on_the_results": {"notes": ["The density has maxima away from the nuclei, whose 0.53 electrons per formula unit belong to no atom.", "The basins leave out 7% of the cell, where the density is under 0.001 electrons per bohr³ or belongs to no atom.", "The remaining notes are on the crystal's structure and ground state.", "The ground state's bands, in r²SCAN, touch or overlap only slightly, and that functional can close a real gap."]}, "run_times": {"this_property": ["Our DFT code, r²SCAN single point with Bader charges (6 atoms, 800 k-points): 8 s on 4 vCPUs (AMD EPYC)."]}}